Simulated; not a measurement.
{"formula": "PbCdF6", "space_group": "R-3", "property": "band gap under pressure", "method": {"name": "r²SCAN, from cells of slightly less and more volume with the shape and atoms relaxed, at 0 K", "program": "dft", "known_error": "In our tests of r²SCAN on nine mostly stiff crystals without moments, the gap's dE/d ln V was on average 1.0 eV from the measured one and its dE/dP 7 meV per GPa, though a soft crystal's error per GPa can be many times that."}, "notes": ["The slopes leave out spin–orbit coupling, which can change them.", "The remaining notes are on the crystal's structure and ground state.", "The gap of a halide in r²SCAN is typically 25 to 35% too narrow, by our tests."], "caution": "Some of these results are doubtful; see the notes after them.", "structure": {"cell": {"a": 5.315, "c": 15.34}, "sites": [["Pb", "3a", 0, 0, 0], ["Cd", "3b", 0, 0, 0.5], ["F", "18f", 0.0114, 0.3215, 0.0796]], "relaxed_in": "r²SCAN", "starting_structure": "a calculated one from the Materials Project"}, "values": {"gap_slope_with_pressure_meV_per_GPa": 25.5, "gap_slope_with_log_volume_eV": -0.41, "least_direct_gap_slope_with_log_volume_eV": -0.41, "hydrostatic_bulk_modulus_GPa": 16.0}, "ground_state": {"method": "r²SCAN", "program": "dft", "energy_above_hull_meV_per_atom": 0, "band_gap_eV": 3.06, "band_gap_with_spin_orbit_eV": 3.06, "magnetic_order": "none"}, "notes_on_the_results": {"notes": ["With 2% less and more volume (steps of 0.02 in ln V), and the shape and atoms relaxed, the pressure changes by +0.34 and −0.30 GPa, which is a bulk modulus of 16.0 GPa. Each 1% of volume changes a by 0.58% and c by −0.16%.", "The r²SCAN gap changes by +7 meV when squeezed and by −9 meV when stretched, so dE/d ln V is −0.41 eV and dE/dP is 25.5 meV per GPa.", "The gap stays direct, so the least direct gap has nearly the same slope.", "Its elastic constants give a hydrostatic bulk modulus of 15.1 GPa instead, so the modulus and any slopes are rough.", "A slope of under 1 eV in the volume is within the method's error, so even its sign is unsure."]}, "run_times": {"this_property": ["r²SCAN relaxation in a fixed cell, 5 runs (8 atoms, 7×7×7 k-mesh): from 8 s to 25 s (both of those: 3 steps) on 16 vCPUs (Intel Xeon), summing to 76 s.", "r²SCAN single point with band energies, 3 runs (8 atoms, 81 k-points, bands at 50 k-points): 8 s each on 4 vCPUs (Intel Xeon), summing to 24 s.", "Together these used 22 vCPU-minutes."]}}